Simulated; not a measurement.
{"what": "Modifying a surface, as before an etch: H replaced by Cl, on diamond(100)-(2×1), with one H on each dimer atom", "coverage": "4 exchanges in the cell, which is 4.0 per nm², or 1/4 for each (1×1) cell of the unreconstructed face", "series": "The coverage changes, through 1, 4, 8, 12 and 16 in the cell.", "method": "Plane-wave PAW DFT in our DFT code, with a smooth cutoff centred on 570 eV, a Γ-centred 3×3 mesh, a dipole correction, and Gaussian smearing of 0.02 eV, extrapolated to zero. Slabs and gases were relaxed in r²SCAN+rVV10. RPBE, rev-vdW-DF2 and HSE06 are single points on the r²SCAN+rVV10 structures and lattice, and of those only rev-vdW-DF2 has dispersion. The cell keeps the untreated lattice, so a modified layer can be strained. Energies have no zero-point, thermal or spin–orbit terms, and none is a barrier. Each slab's energy had a search for lower electronic states, spin-polarised ones included (a lighter one in HSE06). Each gas is the lowest of a few shapes, in each functional's own lowest spin, which needn't be the measured ground state.", "starting_surface": "C₁₂₈H₃₂, over 101.2 Å². The slab was cut from the bulk crystal, with 8 atomic layers and a back of H-ended dimers. The lowest 3 layers and their H are held.", "search": "Basin hopping with short anneals, on the learned potentials PET-MAD-XS and PET-MAD-S (1.6), which have no spin, tried 6,868 structures, with the added atoms on the surface, in its bonds and beneath it. The lowest structures at a lower coverage (repeated at other sites) and with other added elements were also tried here, first on a learned potential. The structure shown was missed by this coverage's own search, and made from the lowest with another element in the added one's place. The surface's own atoms could move, but none was added or lost beyond the exchange, which fixes only the net composition. A structure didn't count if a molecule had come off (but for a hydride that hydrogen bonds hold), if two like added atoms had bonded, if one lay among the held atoms, or if it stood over 6 Å above the starting top. DFT calculated 17 of them and relaxed 14, with PET-MAD-S choosing the optimiser's steps. The lowest in this cell needn't be the real surface's form, nor one that it can reach.", "known_errors": "This kind's check against measurements passed for structures, and missed for energies and levels. In r²SCAN+rVV10, 25 bond lengths of adatoms on metals, Si and Ge were off by a mean 1.3% (0.03 Å), and the commonest site was right in all 30 layers, though for I on Ni(100) the lowest structure was a rebuilt one, and not the measured overlayer. It overbound H, O, Cl and I on metals by a mean 12% of the bond to the free atom (0.41 eV in 14 cases, against a mark of 8%), and by 28% in the four with a halogen. On those 14, rev-vdW-DF2 erred by 12% and RPBE by 5%. They take the lowest calculated coverage, which can be below the measured one. In r²SCAN+rVV10, eight changes of a work function, ionisation energy or electron affinity were off by a mean 38% (0.51 eV, against a mark of 25%), and 11 of 12 measured signs were right. The largest error was 87% (2.6 eV), for O on diamond, where the search found a rebuilt layer that the real surface needn't have. No binding energy was checked on a semiconductor. Against nine measured enthalpies of reactions among main-group gases, the bare electronic energies were off by a mean 2% (0.16 eV) in r²SCAN+rVV10, 8% in RPBE, 5% in rev-vdW-DF2 and 2% in HSE06. Against four of tungsten's fluorides, which also lack spin–orbit coupling, r²SCAN+rVV10 overbound by a mean 7% (0.9 eV). Removal energies haven't been checked against measurements, and aren't etch rates. They can jump by several eV between coverages, with how well the hole heals. Of about 1,600 whose remaining atoms another calculation also reached, a fifth were over 10% lower with the rest in its lowest known form. RPBE's removal energies can be far below the others'. In one test each on Si, TiN and HfO₂, relaxing the slabs in RPBE at its own volume raised them by 1, 5 and 19% (up to 0.65 eV), which closed under a fifth of that difference. A second search, twice as hard and from another seed, ended over 0.05 eV a cell above or below the first in 3 of 78 plain overlayers, and in 33 of 76 rebuilt layers. Those 33 differed by a median 3% of the mean reaction energy (0.04 eV), and four by over 10%. On the same structures and one k-point, VASP differed from our DFT code by a mean 0.7% in both 173 reaction energies (0.01 eV) and 100 removal energies (0.03 eV).", "lowest_structure_in_r²SCAN+rVV10": "The added atoms lie on the surface, and break none of its back bonds.", "reaction_energies_eV (negative is downhill)": [{"reaction": "H(surface) + HCl(g) → Cl(surface) + H₂(g)", "mean_from_the_starting_surface": {"r²SCAN+rVV10": 0.61, "RPBE": 0.97, "rev-vdW-DF2": 0.54, "HSE06": 0.89}, "methods_on_its_sign": "they agree", "mean_from_1_to_4_in_the_cell": {"r²SCAN+rVV10": 0.62, "RPBE": 0.99, "rev-vdW-DF2": 0.55, "HSE06": 0.9}}, {"reaction": "H(surface) + 1/2 Cl₂(g) → Cl(surface) + 1/2 H₂(g)", "mean_from_the_starting_surface": {"r²SCAN+rVV10": -0.35, "RPBE": 0.06, "rev-vdW-DF2": -0.32, "HSE06": -0.09}, "methods_on_its_sign": "they disagree, though the two with dispersion agree"}], "taking_off_an_atom": {"about": "The energy to take one atom of the surface into the gas, alone or with ligands from within 5 Å. PET-MAD-S ranked up to 12 unlike atoms that have enough within that reach, mostly with only their own and the nearest others, and DFT relaxed what the easiest of those left behind. That had no further search, so each value is an upper bound on its reaction's energy in this cell. A lone atom was taken from a modified site. Bonds and moves are net changes, since a like atom can drop into the hole. Only these products were tried.", "from_this_surface": [{"leaves_as": "CCl(g)", "its_unpaired_electrons_in_r²SCAN+rVV10": 1, "energy_eV": {"r²SCAN+rVV10": 9.3, "RPBE": 8.12, "rev-vdW-DF2": 9.26, "HSE06": 9.51}, "methods_on_the_sign": "they agree", "bonds_cut": {"C–C": 3}, "its_ligands": "It had 1 of its 1 ligand already.", "atoms_tried": 6, "largest_move_of_the_rest_Å": 0.37}, {"leaves_as": "CCl₂(g)", "its_unpaired_electrons_in_r²SCAN+rVV10": 0, "energy_eV": {"r²SCAN+rVV10": 9.75, "RPBE": 8.31, "rev-vdW-DF2": 9.76, "HSE06": 9.66}, "methods_on_the_sign": "they agree", "bonds_cut": {"C–C": 3, "C–H": 1, "C–Cl": 2}, "net_bonds_gained_by_the_rest": {"C–H": 1}, "its_ligands": "It had none of its 2 ligands, and took 2 from other atoms.", "atoms_tried": 5, "largest_move_of_the_rest_Å": 1.22, "with_the_rest_in_its_lowest_known_form": {"about": "Another calculation reached a lower structure of the remaining atoms, by taking CCl₂ off the surface with H replaced by Cl (4 in the cell), in another structure of that surface. Getting there from this one may take several hops, which weren't calculated.", "energy_eV": {"r²SCAN+rVV10": 9.51, "RPBE": 7.82, "rev-vdW-DF2": 9.33, "HSE06": 9.59}}}, {"leaves_as": "CCl₄(g)", "its_unpaired_electrons_in_r²SCAN+rVV10": 0, "energy_eV": {"r²SCAN+rVV10": 12.43, "RPBE": 10.77, "rev-vdW-DF2": 13.0, "HSE06": 12.16}, "methods_on_the_sign": "they agree", "bonds_cut": {"C–C": 3, "C–H": 1, "C–Cl": 4}, "net_bonds_gained_by_the_rest": {"C–H": 1}, "its_ligands": "It had none of its 4 ligands, and took 4 from other atoms.", "atoms_tried": 1, "largest_move_of_the_rest_Å": 1.24, "with_the_rest_in_its_lowest_known_form": {"about": "Another calculation reached a lower structure of the remaining atoms, from another starting surface on the same held atoms. Getting there from this one may take several hops, which weren't calculated.", "energy_eV": {"r²SCAN+rVV10": 10.3, "RPBE": 8.02, "rev-vdW-DF2": 10.0, "HSE06": 9.78}}}], "from_the_starting_surface": [{"leaves_as": "CH(g)", "its_unpaired_electrons_in_r²SCAN+rVV10": 1, "energy_eV": {"r²SCAN+rVV10": 10.74, "RPBE": 10.02, "rev-vdW-DF2": 10.79, "HSE06": 11.13}, "methods_on_the_sign": "they agree", "bonds_cut": {"C–C": 3}, "its_ligands": "It had 1 of its 1 ligand already.", "atoms_tried": 3, "largest_move_of_the_rest_Å": 0.38}]}, "the_modified_layer": {"about": "All in r²SCAN+rVV10, as means over each group. For the surface's own atoms, two numbers are the values before and after the modification. Bonds are judged by distance. A back bond joins two of the starting surface's atoms, other than H and terminal groups, and counts as broken once it's 25% longer or another atom has gone into it. ICOHP (more negative for a stronger covalent bond, and not a bond energy) and the bond order ICOBI come from our DFT code's own, still provisional projection, and compare only between bonds of the same elements. Bader's charges are left out where their basins are in doubt. Löwdin's depend on the projection, and show only trends.", "added_atoms": [{"atoms": "4 Cl, bonded to 1 C", "height_over_those_Å": 1.71, "Bader_charge_e": -0.31, "Löwdin_charge_e": -0.08, "Cl–C": {"length_Å": 1.812, "ICOHP_eV": -7.74, "ICOBI": 0.93}}], "lowest_and_highest_added_atom_over_the_starting_top_Å": [0.69, 0.69], "mean_distance_to_the_nearest_like_added_atom_Å": {"Cl": 5.03}, "the_surface's_atoms": [{"atoms": "4 C, bonded to 1 Cl of the added atoms", "rise_Å": -0.01, "Bader_charge_e": [0.01, 0.1], "change_of_Löwdin_charge_e": 0.19, "back_bonds_an_atom": {"before": 3.0, "kept": 3.0}, "kept_back_bonds": {"to": "C", "length_Å": [1.566, 1.562], "ICOHP_eV": [-10.07, -10.2], "ICOBI": [0.961, 0.951]}}], "broken_back_bonds_in_the_cell": 0}, "levels_eV": {"about": "The edges are the highest filled and lowest empty levels on the mesh, from the vacuum over the top face. The whole slab's are often states of its untreated back, so the upper half's take only levels with a third or more of their weight above about the starting slab's middle, and can jump by 1 eV or more as a level crosses that share. They are a thin slab's, which may be surface states, and aren't the bulk's ionisation energy or electron affinity.", "edges": {"r²SCAN+rVV10": {"before": {"whole_slab": [-4.39, -0.44], "upper_half": [-4.39, -0.44]}, "after": {"whole_slab": [-5.84, -1.88], "upper_half": [-5.84, -1.01]}}, "HSE06": {"before": {"whole_slab": [-4.87, -0.55], "upper_half": [-4.87, -0.55]}, "after": {"whole_slab": [-6.32, -2.02], "upper_half": [-6.32, -0.84]}}}, "rise_of_the_vacuum_level_over_the_held_atoms'_potential": {"r²SCAN+rVV10": 1.44, "RPBE": 1.4, "rev-vdW-DF2": 1.35, "HSE06": 1.47}}, "other_structures": {"others_that_r²SCAN+rVV10_relaxed_to_within_0.01_to_0.2_eV_a_cell": 6}, "structure": {"about": "Relaxed in r²SCAN+rVV10, in Cartesian Å, and without its 80 deepest atoms.", "cell": [[10.062, 0.0, 0.0], [0.0, 10.062, 0.0], [0.0, 0.0, 28.0]], "added": ["Cl 0.00 3.92 10.82", "Cl 5.03 8.95 10.82", "Cl 5.03 3.92 10.82", "Cl 0.00 8.95 10.82"], "others": ["H 7.55 3.75 10.12", "H 2.52 3.75 10.12", "H 2.52 8.79 10.12", "H 7.55 8.79 10.12", "H 7.55 6.31 10.11", "H 2.52 6.31 10.11", "H 7.55 1.28 10.11", "H 2.52 1.28 10.11", "H 5.03 6.34 10.10", "H 0.00 6.34 10.10", "H 5.03 1.31 10.10", "H 0.00 1.31 10.10", "C 7.55 8.37 9.12", "C 7.55 3.34 9.12", "C 2.52 8.37 9.12", "C 2.52 3.34 9.12", "C 5.03 3.32 9.11", "C 0.00 3.32 9.11", "C 5.03 8.35 9.11", "C 0.00 8.35 9.11", "C 7.55 6.75 9.10", "C 2.52 6.75 9.10", "C 7.55 1.72 9.10", "C 2.52 1.72 9.10", "C 5.03 6.75 9.09", "C 5.03 1.72 9.09", "C 0.00 1.72 9.09", "C 0.00 6.75 9.09", "C 6.29 3.71 8.32", "C 6.29 8.74 8.32", "C 8.80 3.71 8.32", "C 1.26 3.71 8.32", "C 3.77 8.74 8.32", "C 3.77 3.71 8.32", "C 8.80 8.74 8.32", "C 1.26 8.74 8.32", "C 6.29 6.40 8.29", "C 8.80 6.40 8.29", "C 3.77 6.40 8.29", "C 6.29 1.37 8.29", "C 1.26 6.40 8.29", "C 3.77 1.37 8.29", "C 8.80 1.37 8.29", "C 1.26 1.37 8.29", "C 6.29 5.04 7.49", "C 3.77 5.04 7.49", "C 8.80 5.04 7.49", "C 6.29 0.01 7.49", "C 1.26 5.04 7.49", "C 3.77 0.01 7.49", "C 8.80 0.01 7.49", "C 1.26 0.01 7.49", "C 6.29 7.59 7.31", "C 6.29 2.56 7.31", "C 3.78 7.59 7.31", "C 3.78 2.56 7.31", "C 8.81 7.59 7.31", "C 8.81 2.56 7.31", "C 1.25 7.59 7.31", "C 1.25 2.56 7.31", "C 7.55 5.04 6.57", "C 2.52 5.04 6.57", "C 7.55 0.01 6.57", "C 2.52 0.01 6.57", "C 5.03 5.04 6.57", "C 5.03 0.01 6.57", "C 0.00 5.04 6.57", "C 0.00 0.01 6.57", "C 7.55 7.59 6.46", "C 7.55 2.56 6.46", "C 2.52 7.59 6.46", "C 2.52 2.56 6.46", "C 5.03 7.59 6.45", "C 5.03 2.56 6.45", "C 0.00 7.59 6.45", "C 0.00 2.56 6.45"]}, "run_times": ["r²SCAN+rVV10 relaxation of the starting surface in our DFT code, with other functionals' single points (160 atoms): 915 s on 16 vCPUs (Intel Xeon).", "r²SCAN+rVV10 relaxations of a gas in our DFT code, with other functionals' single points, 7 runs (2 to 5 atoms): 29 to 1,543 s each on 8 vCPUs (AMD EPYC, Intel Xeon).", "relaxations with the treatment undone, on the learned potential PET-MAD-S (1.6): 128 s on 16 vCPUs (Intel Xeon 6975P-C).", "r²SCAN+rVV10 relaxations of the surfaces that products leave behind, in our DFT code, with other functionals' single points, 3 runs (158 atoms): 2,841 to 25,394 s each on 16 vCPUs (AMD EPYC 9755, Intel Xeon, Intel Xeon Platinum 8488C).", "HSE06 single points in our DFT code, from r²SCAN+rVV10's states, 2 runs (158 atoms): 101 to 156 s each on one H100.", "a look for atoms to remove, on the learned potential PET-MAD-S (1.6): 74 s on 16 vCPUs (Intel Xeon).", "basin hopping on the learned potentials PET-MAD-XS and PET-MAD-S (1.6), 2 runs (160 atoms): 2,507 to 3,998 s each on 16 vCPUs (AMD EPYC, Intel Xeon).", "r²SCAN+rVV10 relaxations of a coverage's candidates in our DFT code, with other functionals' single points, 2 runs (160 atoms): 1,065 to 2,212 s each on 16 vCPUs (AMD EPYC, Intel Xeon 6975P-C).", "relaxations with a learned potential, and not DFT, 4 runs (160 atoms): 1 to 2 s each on one shared H100."]}